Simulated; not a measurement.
{"material": "amorphous Ba₀.₈Zr₀.₂O₁.₂ on monolayer WSe₂", "family": "amorphous insulators on monolayer channels", "design": {"channel": "WSe2", "host": "Ba", "guest": "Zr", "share": 0.2, "nitrogen": 0}, "what": "one periodic stack of amorphous Ba₀.₈Zr₀.₂O₁.₂ and monolayer WSe₂, with two interfaces", "formula": "Ba40W12Zr10H8O64Se24", "method": "A stack is periodic, with one perfect trigonal prismatic sheet of 12 formula units between the two faces of a film of the insulator. The film was melted and quenched alone by the learned potential PET-MAD, with every mass set to 25 u, and four hydrogens on each face, which extra anions balance (two H₂O in an oxide). Restraints kept it within 21 Å, the anions apart, and each hydrogen on an anion near its face. That potential, with D3's dispersion, laid the sheet on the film and set the stack's height. Then r²SCAN+rVV10 relaxed its atoms for up to about eight steps at Γ, and r²SCAN at one other k-point lined up the sheet and the film's middle by the potentials at their atoms. The insulator's edges are medians over 6 cells of the glass alone, which PET-MAD quenched and r²SCAN relaxed. They are from PBE0 with 1/ε∞ of exact exchange, in one snapshot of PET-MAD's zero-point and 300 K vibrations. The sheet is cut from the 2H crystal, as r²SCAN+rVV10 relaxes that. Its edges are the free sheet's in HSE06, each moved as spin–orbit coupling moves r²SCAN's. The code is our DFT code, but for the crystal, the spin–orbit shifts and the glass's ε∞, which are VASP's.", "check_against_measurements": {"summary": "This method failed its check, against 20 barriers for holes by photoemission on MoS₂ and WS₂ of one or more layers. A change of insulator was 1.31 eV off (root mean square), where 0.5 was allowed and predicting no change gives 1.28. The values were 1.0 eV off, and the worst, one each of TiO₂ and ZnO, 2.5 eV. Three changes of channel on silica were 0.95 eV off, against 0.57. Six conduction edges by internal photoemission were from 0.4 eV too low to 1.4 eV too high. These figures are from before hydrogen was tethered to the anions in the melt. The channel's gap, which the barrier for electrons subtracts, is unchecked, as are the density, the permittivity and the bonds.", "properties": {}}, "caveats": ["The barriers rest on the dipoles of the film's faces, which the potential and the assumed amount of hydrogen set, and the standard errors leave that out. The potential feels no long-range field, and nothing keeps a film unpolarised. So a stack's barriers are for the film's middle, between faces whose own can differ by 2 eV. An insulator that is grown on a sheet may meet it quite differently, and its screening of the sheet's gap isn't included.", "A stack has a gap if r²SCAN gives it over 0.3 eV at its one k-point. The others are averaged in, and the mean is unsound if they are the majority.", "By our own rule, a cell is partly crystallised if its cations' strongest Bragg peak is over half a perfect crystal's. Glassy ones have 0.15 to 0.4 of it, and some lie between.", "The hybrid's gaps of these glasses can miss those of real films by about 2 eV either way. Silica's is 9.9 eV against a measured 8.9 (Afanas'ev and Stesmans, 2000).", "The quick quench leaves defects in some films, such as molecules of water, or silicon with under four anions."], "this_stack": {"electron_barrier_ev": 2.315, "hole_barrier_ev": 0.127, "r2scan_gap_at_one_k_point_ev": 0.819}, "mean_of_all_stacks": {"electron_barrier_ev": 2.661, "hole_barrier_ev": -0.219, "percent_with_a_gap": 62.5}, "partly_crystallised": false, "strongest_bragg_peak_of_the_cations": 0.46, "closest_pair_across_without_hydrogen": {"atoms": "Se–O", "angstrom": 2.25}, "hydrogens_on_no_anion": 0, "oxygens_with_two_or_more_hydrogens": 0, "quench_ps": 15.6, "structure_from_learned_potential": {"lattice_angstrom": [[11.424, 0.0, 0.0], [-5.712, 9.894, 0.0], [0.0, 0.0, 27.983]], "sites_fractional": [["W", 0.1553, 0.7013, 0.0522], ["Se", 0.8242, 0.3673, 0.9931], ["Se", 0.8262, 0.3684, 0.1116], ["W", 0.3249, 0.036, 0.0537], ["Se", 0.9912, 0.7015, 0.9923], ["Se", 0.9917, 0.7012, 0.1131], ["W", 0.1595, 0.2023, 0.0528], ["Se", 0.8254, 0.8677, 0.9937], ["Se", 0.8255, 0.869, 0.1122], ["W", 0.3253, 0.5331, 0.0523], ["Se", 0.9917, 0.2003, 0.993], ["Se", 0.9914, 0.2008, 0.1113], ["W", 0.494, 0.8703, 0.0529], ["Se", 0.1588, 0.5349, 0.9927], ["Se", 0.1587, 0.5363, 0.11], ["W", 0.4903, 0.3666, 0.0532], ["Se", 0.1574, 0.0342, 0.9948], ["Se", 0.1567, 0.0342, 0.1128], ["W", 0.6591, 0.7021, 0.053], ["Se", 0.3254, 0.3669, 0.9929], ["Se", 0.3246, 0.3678, 0.1125], ["W", 0.8233, 0.0342, 0.0526], ["Se", 0.4928, 0.7018, 0.9939], ["Se", 0.4908, 0.701, 0.1115], ["W", 0.6586, 0.2, 0.0531], ["Se", 0.3243, 0.8693, 0.9947], ["Se", 0.324, 0.8673, 0.1116], ["W", 0.828, 0.5364, 0.0526], ["Se", 0.4916, 0.2, 0.9943], ["Se", 0.4926, 0.2015, 0.113], ["W", 0.991, 0.8655, 0.0532], ["Se", 0.659, 0.5349, 0.9941], ["Se", 0.6595, 0.534, 0.1118], ["W", 0.9914, 0.3678, 0.052], ["Se", 0.6591, 0.0355, 0.9931], ["Se", 0.6587, 0.0342, 0.1129], ["O", 0.611, 0.5446, 0.6972], ["O", 0.5331, 0.8656, 0.6919], ["O", 0.9382, 0.7089, 0.4828], ["Ba", 0.3315, 0.8003, 0.2371], ["Zr", 0.0444, 0.2302, 0.7021], ["O", 0.3741, 0.0296, 0.3837], ["O", 0.2435, 0.3044, 0.7095], ["Ba", 0.3779, 0.1133, 0.2975], ["O", 0.9452, 0.0906, 0.5297], ["Zr", 0.698, 0.5357, 0.758], ["O", 0.9782, 0.9392, 0.3374], ["Ba", 0.0454, 0.5658, 0.4662], ["O", 0.9088, 0.6922, 0.7395], ["O", 0.5396, 0.938, 0.4352], ["O", 0.8731, 0.0989, 0.4295], ["O", 0.0612, 0.9709, 0.78], ["Ba", 0.3529, 0.8672, 0.6201], ["Ba", 0.1372, 0.4039, 0.217], ["Ba", 0.2305, 0.2008, 0.5389], ["Ba", 0.9853, 0.0396, 0.246], ["Zr", 0.3991, 0.8477, 0.3751], ["O", 0.1587, 0.3859, 0.5191], ["Ba", 0.0792, 0.918, 0.6876], ["O", 0.6449, 0.288, 0.6223], ["Ba", 0.6941, 0.5601, 0.4959], ["O", 0.2566, 0.8052, 0.3225], ["O", 0.7676, 0.406, 0.739], ["O", 0.2275, 0.1712, 0.4487], ["O", 0.972, 0.2219, 0.766], ["O", 0.4115, 0.293, 0.3675], ["Ba", 0.0356, 0.5772, 0.7106], ["O", 0.6465, 0.6511, 0.4245], ["Ba", 0.6571, 0.706, 0.2199], ["Ba", 0.6094, 0.2028, 0.535], ["O", 0.2634, 0.7652, 0.4317], ["Ba", 0.1134, 0.5314, 0.34], ["Zr", 0.5625, 0.0071, 0.8386], ["Zr", 0.393, 0.8609, 0.4932], ["O", 0.5265, 0.0515, 0.2384], ["O", 0.9585, 0.6017, 0.3757], ["Ba", 0.748, 0.5574, 0.6268], ["Zr", 0.3976, 0.1765, 0.428], ["O", 0.5414, 0.9494, 0.5506], ["Ba", 0.411, 0.4795, 0.3042], ["O", 0.7255, 0.2583, 0.3101], ["O", 0.3923, 0.6672, 0.3629], ["Zr", 0.4161, 0.8744, 0.7454], ["Ba", 0.6612, 0.7734, 0.8731], ["O", 0.2251, 0.7518, 0.5362], ["Ba", 0.4166, 0.2628, 0.6465], ["O", 0.5936, 0.0716, 0.7663], ["O", 0.9279, 0.8725, 0.8702], ["Ba", 0.8304, 0.3162, 0.8172], ["Ba", 0.7116, 0.8801, 0.4764], ["Ba", 0.3842, 0.1473, 0.7756], ["O", 0.5892, 0.1857, 0.8592], ["Ba", 0.7124, 0.8243, 0.35], ["O", 0.0827, 0.3792, 0.4198], ["O", 0.4244, 0.5408, 0.8788], ["O", 0.582, 0.9718, 0.3363], ["Zr", 0.6773, 0.0776, 0.2761], ["Ba", 0.7441, 0.9264, 0.7519], ["O", 0.4489, 0.7108, 0.4934], ["Ba", 0.4051, 0.5876, 0.6998], ["Ba", 0.0763, 0.4896, 0.5878], ["O", 0.7354, 0.9391, 0.2628], ["O", 0.1896, 0.9634, 0.2383], ["Ba", 0.7182, 0.2047, 0.6879], ["O", 0.7516, 0.0351, 0.8447], ["O", 0.0299, 0.5627, 0.2376], ["O", 0.2899, 0.6141, 0.6307], ["Ba", 0.2594, 0.6748, 0.8439], ["Ba", 0.6984, 0.4865, 0.3726], ["O", 0.1496, 0.3129, 0.2937], ["Ba", 0.0582, 0.8384, 0.5561], ["O", 0.0645, 0.7245, 0.8382], ["O", 0.5219, 0.4098, 0.7921], ["Ba", 0.5428, 0.3704, 0.8817], ["Zr", 0.9465, 0.7876, 0.8077], ["O", 0.7358, 0.7183, 0.7939], ["O", 0.3591, 0.599, 0.2365], ["O", 0.0118, 0.6807, 0.6288], ["Ba", 0.781, 0.9704, 0.5974], ["O", 0.3276, 0.9621, 0.7076], ["O", 0.9271, 0.0432, 0.6769], ["Ba", 0.3582, 0.5209, 0.4375], ["Ba", 0.2867, 0.384, 0.8073], ["O", 0.8423, 0.2185, 0.2241], ["O", 0.2809, 0.1937, 0.8534], ["Ba", 0.7404, 0.3929, 0.2376], ["O", 0.8621, 0.3111, 0.4997], ["O", 0.5138, 0.8183, 0.8011], ["O", 0.3794, 0.0424, 0.4891], ["O", 0.4677, 0.864, 0.8965], ["O", 0.228, 0.0462, 0.6104], ["O", 0.6961, 0.6176, 0.2996], ["O", 0.2706, 0.6735, 0.7501], ["O", 0.7864, 0.5244, 0.8385], ["O", 0.9007, 0.8092, 0.2154], ["O", 0.0819, 0.3935, 0.8601], ["Zr", 0.9851, 0.2449, 0.4821], ["Ba", 0.0046, 0.1107, 0.8492], ["O", 0.3565, 0.9331, 0.815], ["Ba", 0.9838, 0.7499, 0.2893], ["O", 0.4932, 0.3523, 0.239], ["Ba", 0.4515, 0.6101, 0.5697], ["O", 0.7286, 0.7418, 0.5712], ["Ba", 0.0952, 0.1812, 0.373], ["Ba", 0.2101, 0.9543, 0.8827], ["O", 0.9867, 0.3434, 0.6669], ["O", 0.4647, 0.3944, 0.5692], ["O", 0.5884, 0.3118, 0.4498], ["Ba", 0.7068, 0.1729, 0.4019], ["Ba", 0.0822, 0.8488, 0.4091], ["H", 0.027, 0.6056, 0.2082], ["H", 0.4419, 0.3125, 0.2103], ["H", 0.1251, 0.9204, 0.2126], ["H", 0.8151, 0.1756, 0.1932], ["H", 0.4801, 0.8931, 0.9292], ["H", 0.879, 0.5768, 0.8505], ["H", 0.0854, 0.4039, 0.8944], ["H", 0.3771, 0.5185, 0.9089]]}, "structure_after_r2scan": {"lattice_angstrom": [[11.424, 0.0, 0.0], [-5.712, 9.894, 0.0], [0.0, 0.0, 27.983]], "sites_fractional": [["W", 0.1356, 0.7317, 0.0557], ["Se", 0.8098, 0.4011, 0.9959], ["Se", 0.8111, 0.3995, 0.1147], ["W", 0.3086, 0.0649, 0.056], ["Se", 0.9751, 0.7331, 0.9938], ["Se", 0.9685, 0.7331, 0.123], ["W", 0.142, 0.2314, 0.0545], ["Se", 0.81, 0.897, 0.9961], ["Se", 0.8091, 0.8984, 0.1161], ["W", 0.3105, 0.566, 0.055], ["Se", 0.975, 0.231, 0.9948], ["Se", 0.975, 0.2305, 0.1133], ["W", 0.4766, 0.8985, 0.0556], ["Se", 0.143, 0.568, 0.9956], ["Se", 0.1424, 0.5667, 0.1143], ["W", 0.4747, 0.3966, 0.0547], ["Se", 0.1399, 0.0613, 0.9963], ["Se", 0.1414, 0.065, 0.1154], ["W", 0.6423, 0.733, 0.056], ["Se", 0.3089, 0.3983, 0.9949], ["Se", 0.3098, 0.3982, 0.1144], ["W", 0.8081, 0.0639, 0.0549], ["Se", 0.477, 0.7326, 0.9957], ["Se", 0.4746, 0.7316, 0.1156], ["W", 0.6419, 0.232, 0.0553], ["Se", 0.3064, 0.8965, 0.9971], ["Se", 0.3074, 0.8975, 0.1154], ["W", 0.8167, 0.5719, 0.0562], ["Se", 0.4745, 0.2295, 0.9955], ["Se", 0.4756, 0.2318, 0.1151], ["W", 0.9741, 0.8923, 0.0567], ["Se", 0.6459, 0.5672, 0.9966], ["Se", 0.6434, 0.5634, 0.1141], ["W", 0.9767, 0.399, 0.0546], ["Se", 0.6431, 0.0663, 0.9956], ["Se", 0.6424, 0.0654, 0.1153], ["O", 0.6653, 0.6119, 0.6985], ["O", 0.5587, 0.8829, 0.6911], ["O", 0.9306, 0.6757, 0.4828], ["Ba", 0.3214, 0.7699, 0.2387], ["Zr", 0.0634, 0.2333, 0.7018], ["O", 0.3719, 0.0, 0.3826], ["O", 0.2634, 0.3133, 0.7106], ["Ba", 0.3617, 0.0724, 0.2974], ["O", 0.9345, 0.0651, 0.5273], ["Zr", 0.7335, 0.5692, 0.7574], ["O", 0.9759, 0.9151, 0.3312], ["Ba", 0.0353, 0.5311, 0.4664], ["O", 0.9486, 0.7049, 0.7495], ["O", 0.5291, 0.8946, 0.4316], ["O", 0.8639, 0.0607, 0.4248], ["O", 0.0837, 0.9821, 0.7881], ["Ba", 0.3598, 0.8649, 0.6187], ["Ba", 0.1304, 0.3828, 0.2161], ["Ba", 0.2193, 0.1885, 0.5376], ["Ba", 0.9907, 0.0221, 0.2492], ["Zr", 0.3873, 0.812, 0.3736], ["O", 0.1336, 0.3605, 0.515], ["Ba", 0.1008, 0.9203, 0.6935], ["O", 0.6486, 0.2831, 0.6177], ["Ba", 0.6819, 0.5317, 0.4976], ["O", 0.2407, 0.775, 0.3221], ["O", 0.7714, 0.419, 0.7329], ["O", 0.2143, 0.1352, 0.449], ["O", 0.9845, 0.2207, 0.7648], ["O", 0.3919, 0.2562, 0.3659], ["Ba", 0.053, 0.5781, 0.7085], ["O", 0.6383, 0.6228, 0.4231], ["Ba", 0.6439, 0.6815, 0.2218], ["Ba", 0.6015, 0.1772, 0.5321], ["O", 0.2522, 0.728, 0.4303], ["Ba", 0.0995, 0.4982, 0.3402], ["Zr", 0.5843, 0.0282, 0.8376], ["Zr", 0.3867, 0.8299, 0.4919], ["O", 0.5192, 0.0198, 0.235], ["O", 0.9468, 0.577, 0.3704], ["Ba", 0.7591, 0.552, 0.6273], ["Zr", 0.3859, 0.1444, 0.4271], ["O", 0.5354, 0.9235, 0.5472], ["Ba", 0.4017, 0.443, 0.3041], ["O", 0.7149, 0.223, 0.3101], ["O", 0.3788, 0.632, 0.3591], ["Zr", 0.4415, 0.8998, 0.7436], ["Ba", 0.6761, 0.7912, 0.8718], ["O", 0.2222, 0.7288, 0.5361], ["Ba", 0.4142, 0.244, 0.6422], ["O", 0.6279, 0.0929, 0.7661], ["O", 0.9371, 0.8889, 0.8764], ["Ba", 0.848, 0.328, 0.8113], ["Ba", 0.7067, 0.8522, 0.4781], ["Ba", 0.4369, 0.1891, 0.7732], ["O", 0.6024, 0.209, 0.8532], ["Ba", 0.7059, 0.8024, 0.3521], ["O", 0.0721, 0.3461, 0.4156], ["O", 0.44, 0.5631, 0.8826], ["O", 0.5644, 0.9328, 0.3314], ["Zr", 0.6687, 0.0476, 0.2743], ["Ba", 0.767, 0.9375, 0.7507], ["O", 0.4394, 0.6772, 0.4953], ["Ba", 0.432, 0.6072, 0.7023], ["Ba", 0.0976, 0.4916, 0.587], ["O", 0.739, 0.9164, 0.2614], ["O", 0.1695, 0.9233, 0.2334], ["Ba", 0.7306, 0.2084, 0.6836], ["O", 0.768, 0.0544, 0.8517], ["O", 0.0294, 0.5402, 0.2379], ["O", 0.3031, 0.6156, 0.634], ["Ba", 0.2791, 0.6966, 0.8417], ["Ba", 0.6869, 0.4594, 0.3747], ["O", 0.1403, 0.2703, 0.2866], ["Ba", 0.0586, 0.8225, 0.554], ["O", 0.0964, 0.7542, 0.8529], ["O", 0.5527, 0.4502, 0.791], ["Ba", 0.5746, 0.4047, 0.879], ["Zr", 0.9717, 0.8018, 0.8175], ["O", 0.7674, 0.7429, 0.7976], ["O", 0.3607, 0.572, 0.2322], ["O", 0.0237, 0.679, 0.6319], ["Ba", 0.7911, 0.9554, 0.5999], ["O", 0.3714, 0.0018, 0.7042], ["O", 0.9549, 0.0446, 0.6773], ["Ba", 0.3484, 0.4942, 0.4378], ["Ba", 0.3093, 0.4048, 0.8064], ["O", 0.8356, 0.1957, 0.2237], ["O", 0.3171, 0.2304, 0.8531], ["Ba", 0.7321, 0.3709, 0.243], ["O", 0.8352, 0.2675, 0.4879], ["O", 0.5372, 0.8394, 0.8023], ["O", 0.376, 0.0107, 0.4852], ["O", 0.4598, 0.9065, 0.8979], ["O", 0.2325, 0.0321, 0.6072], ["O", 0.6909, 0.5906, 0.297], ["O", 0.2929, 0.7026, 0.7471], ["O", 0.8224, 0.5449, 0.839], ["O", 0.8829, 0.7382, 0.1949], ["O", 0.1004, 0.4118, 0.8549], ["Zr", 0.969, 0.2115, 0.4772], ["Ba", 0.0261, 0.1251, 0.8499], ["O", 0.3818, 0.957, 0.8097], ["Ba", 0.9714, 0.7163, 0.2884], ["O", 0.4823, 0.3141, 0.2405], ["Ba", 0.4675, 0.6076, 0.5734], ["O", 0.7372, 0.7287, 0.57], ["Ba", 0.0916, 0.1521, 0.3726], ["Ba", 0.2621, 0.9962, 0.8808], ["O", 0.9993, 0.3398, 0.6659], ["O", 0.4551, 0.3821, 0.5655], ["O", 0.5728, 0.2858, 0.4488], ["Ba", 0.6883, 0.1344, 0.4016], ["Ba", 0.0773, 0.8173, 0.4091], ["H", 0.013, 0.5808, 0.2101], ["H", 0.4303, 0.2684, 0.2125], ["H", 0.1048, 0.8738, 0.2081], ["H", 0.8073, 0.1503, 0.1933], ["H", 0.5014, 0.9267, 0.9289], ["H", 0.9114, 0.5866, 0.8543], ["H", 0.0933, 0.4255, 0.8887], ["H", 0.3744, 0.5132, 0.9073]]}, "definitions": "The barrier for holes is the channel's valence edge less the insulator's, and that for electrons is the insulator's conduction edge less the channel's. By our own rule, the glass's valence edge passes over one filled level for every 20 anions, which in oxides usually puts it 0.2 to 0.7 eV under the highest, and with nitrogen can put it further. Its conduction edge passes over up to as many empty levels that are spread over fewer than ten atoms.", "run_times": ["r²SCAN and HSE06 on the channel in our DFT code, 2 runs (3 to 12 atoms): 24 to 45 s each on 16 vCPUs (AMD EPYC, Intel Xeon).", "melt, quench and vibrations of the glass with PET-MAD, 6 runs (88 atoms): 732 to 1,873 s each on 4 vCPUs (AMD EPYC, Intel Xeon).", "r²SCAN relaxation of the glass in our DFT code, 6 runs (88 atoms): 224 to 3,549 s each on 16 vCPUs (AMD EPYC, Intel Xeon).", "levels of the glass in our DFT code, once with HSE06 and twice with dielectric-dependent PBE0, 6 runs (88 atoms): 292 to 3,812 s each on 16 vCPUs (AMD EPYC, Intel Xeon).", "melt and quench of the film with PET-MAD, 16 runs (122 atoms): 1,256 to 3,727 s each on 4 vCPUs (AMD EPYC).", "relaxation of the sheet on the film with PET-MAD and D3, 16 runs (158 atoms): 261 to 761 s each on 4 vCPUs (AMD EPYC, Intel Xeon).", "r²SCAN+rVV10 relaxation of the stack in our DFT code, 16 runs (158 atoms): 106 to 368 s each on 16 vCPUs (AMD EPYC, Intel Xeon)."]}